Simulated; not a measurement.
{"formula": "Tl2S", "space_group": "R3", "property": "the gap and the moments in a hybrid functional", "method": {"name": "a hybrid functional, starting from the crystal as relaxed in r²SCAN+rVV10", "program": "dft", "settings": {"hybrid": "r2SCAN0"}, "run_in": "r²SCAN0", "as_run": ["The DFT code calculated the crystal as relaxed in r²SCAN+rVV10, with no atom moved, in r²SCAN0, which has 25% exact exchange at every range, with the rest of exchange and correlation from r²SCAN."], "in_general": "Bands and any moments are made self-consistent in the hybrid from the ground state's magnetic order, with atoms held and without spin–orbit coupling. The less a crystal screens, the more exact exchange it needs. In our tests against 125 nonmagnetic solids' measured gaps, HSE06 was mostly nearer where PBE0 gave under 5 eV, which averaged 0.5 too wide. PBE0 was nearer above. Beyond 6.5 eV both fell short. The DFT code gives the levels and the moments, and our own scripts find the band edges among them.", "caveats": ["Spin–orbit coupling, which is left out, may narrow this gap. In our tests on 202 insulators with thallium, pooled over methods from PBE and r²SCAN to hybrids and G₀W₀, it took 0.15 eV off the gap in the median, and up to 1.0."]}, "notes": ["The DFT code calculated the crystal as relaxed in r²SCAN+rVV10, with no atom moved, in r²SCAN0, which has 25% exact exchange at every range, with the rest of exchange and correlation from r²SCAN."], "structure": {"cell": {"a": 12.185, "c": 18.175}, "sites": [["Tl", "9b", 0.0758, 0.8754, 0], ["Tl", "9b", 0.0918, 0.5611, 0.9788], ["Tl", "9b", 0.0926, 0.5666, 0.3093], ["Tl", "9b", 0.197, 0.4231, 0.8488], ["Tl", "9b", 0.202, 0.0775, 0.8268], ["Tl", "9b", 0.2041, 0.0809, 0.4933], ["S", "3a", 0, 0, 0.1147], ["S", "3a", 0, 0, 0.3818], ["S", "3a", 0, 0, 0.7142], ["S", "9b", 0.0021, 0.6601, 0.1021], ["S", "9b", 0.0074, 0.3413, 0.7239]], "relaxed_in": "r²SCAN+rVV10", "starting_structure": "a measured one from the Crystallography Open Database"}, "values": {"band_gap_by_r²SCAN0_in_eV": 2.13}, "notes_on_the_results": {"notes": ["Band gap (r²SCAN0): 2.13 eV, indirect, from Γ to a point near k = (0.15, 0.26, 0.78). The least direct gap is 2.29 eV, at a point near k = (0.12, 0.16, 0.35). Spin–orbit coupling, which is left out, may narrow this gap. In our tests on 202 insulators with thallium, pooled over methods from PBE and r²SCAN to hybrids and G₀W₀, it took 0.15 eV off the gap in the median, and up to 1.0. r²SCAN+rVV10's own gap is 1.16 eV, and its least direct gap is 1.29 eV. Here k is in the reciprocal axes of the conventional cell."]}, "run_times": {"this_calculation": ["r²SCAN0 single point with band energies (27 atoms, 3×3×3 k-mesh, bands at 4 k-points): 96 s on 32 vCPUs (AMD EPYC)."]}}